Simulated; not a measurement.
{"series": "Exchange of iPr-fmd in M(iPr-fmd)3 with NH3, in the gas", "what_changes": "the central atom, M", "about": "These values are gathered from the members' own records, and the series may have further members that aren't given here. A pair of members is compared in the methods that have both. The methods disagree on it if two put it in opposite orders, each by more than any stated margin, and it's otherwise too close to tell if one is within that margin. Signs are counted likewise. A percentage is null where the mean size is within the margin. Agreement between methods doesn't show that they're right.", "quantities": [{"quantity": "the reaction's enthalpy at 298 K, in kJ/mol", "methods_and_checks": ["Single points, in Gaussian bases, on PBE0-D3(BJ) structures, with shared vibrational and spin–orbit terms. CCSD(T) is in a triple-zeta basis, with MP2's correction to quadruple zeta. A member may never have been made. The check that follows covers only the members that are marked as within it. On 30 measured exchange enthalpies (nearly all the mean, per ligand, of replacing all of a centre's halides, methyls or hydrides with HF or water), ωB97M-V is off by a mean of 5 kJ/mol (11%), and passes the marks that were set beforehand."], "members": [{"member": "Y(iPr-fmd)3", "ωB97M-V": 128.1, "PBE0-D3(BJ)": 120.8, "r²SCAN-D4": 117.9, "ωB97M(2)": 129.1}, {"member": "La(iPr-fmd)3", "ωB97M-V": 115.0, "PBE0-D3(BJ)": 110.2, "r²SCAN-D4": 106.1, "ωB97M(2)": 117.8}, {"member": "In(iPr-fmd)3", "ωB97M-V": 84.3, "PBE0-D3(BJ)": 78.8, "r²SCAN-D4": 80.8, "ωB97M(2)": 84.5}], "agreement": {"margin": 4.0, "all methods": {"on_each_member's_sign": {"agree": 3, "disagree": 0}, "on_each_pair's_order": {"agree": 3, "disagree": 0}}, "PBE0-D3(BJ) against ωB97M-V": {"on_each_member's_sign": {"agree": 3, "disagree": 0}, "on_each_pair's_order": {"agree": 3, "disagree": 0}, "mean_difference": -5.87, "mean_absolute_difference_as_percent_of_the_mean_size": 5.4, "mean_absolute_difference_in_changes_between_members_as_percent_of_their_mean_size": 5.7}, "r²SCAN-D4 against ωB97M-V": {"on_each_member's_sign": {"agree": 3, "disagree": 0}, "on_each_pair's_order": {"agree": 3, "disagree": 0}, "mean_difference": -7.53, "mean_absolute_difference_as_percent_of_the_mean_size": 6.9, "mean_absolute_difference_in_changes_between_members_as_percent_of_their_mean_size": 15.3}, "ωB97M(2) against ωB97M-V": {"on_each_member's_sign": {"agree": 3, "disagree": 0}, "on_each_pair's_order": {"agree": 3, "disagree": 0}, "mean_difference": 1.33, "mean_absolute_difference_as_percent_of_the_mean_size": 1.2, "mean_absolute_difference_in_changes_between_members_as_percent_of_their_mean_size": 5.9}}}, {"quantity": "the saddle point's enthalpy over the separate reactants at 298 K, in kJ/mol", "methods_and_checks": ["Single points, in Gaussian bases, on PBE0-D3(BJ) structures, with shared vibrational and spin–orbit terms. CCSD(T) is in a triple-zeta basis, with MP2's correction to quadruple zeta. A member may never have been made. The check that follows covers only the members that are marked as within it. A check on 9 measured activation energies (of β-hydride elimination from alkyls of B, Al and Ga, and of the decay of SiH4, Si2H6 and GeH4) missed its marks, as only 5 gave a saddle in PBE0. With ωB97M-V added for such saddles, 9 of the same cases give one, and ωB97M-V is off by a mean of 10 kJ/mol (6.3%), and most on Si2H6, whose saddle lies under its products. Its changes between like molecules are 83% off, and too few are clear for a verdict. Any complex of the two reactants isn't calculated here. Where a Lewis acid meets a base such as NH3 or H2O, the barrier from their complex can be higher by 100 kJ/mol or more."], "members": [{"member": "Y(iPr-fmd)3", "note": "In enthalpy the saddle lies below the separate products, so parting those takes more than this barrier.", "ωB97M-V": 5.6, "PBE0-D3(BJ)": -3.9, "r²SCAN-D4": -8.0, "ωB97M(2)": 9.1}, {"member": "La(iPr-fmd)3", "note": "In enthalpy the saddle lies below the separate products, so parting those takes more than this barrier.", "ωB97M-V": 0.5, "PBE0-D3(BJ)": -5.1, "r²SCAN-D4": -11.3, "ωB97M(2)": 3.9}, {"member": "In(iPr-fmd)3", "note": "In enthalpy the saddle lies below the separate products, so parting those takes more than this barrier.", "ωB97M-V": 0.8, "PBE0-D3(BJ)": -8.2, "r²SCAN-D4": -12.3, "ωB97M(2)": 4.4}], "agreement": {"margin": 4.0, "all methods": {"on_each_member's_sign": {"agree": 0, "disagree": 2, "too_close_to_tell": 1}, "on_each_pair's_order": {"agree": 1, "disagree": 0, "too_close_to_tell": 2}}, "PBE0-D3(BJ) against ωB97M-V": {"on_each_member's_sign": {"agree": 0, "disagree": 0, "too_close_to_tell": 3}, "on_each_pair's_order": {"agree": 1, "disagree": 0, "too_close_to_tell": 2}, "mean_difference": -8.03, "mean_absolute_difference_as_percent_of_the_mean_size": null, "mean_absolute_difference_in_changes_between_members_as_percent_of_their_mean_size": null}, "r²SCAN-D4 against ωB97M-V": {"on_each_member's_sign": {"agree": 0, "disagree": 1, "too_close_to_tell": 2}, "on_each_pair's_order": {"agree": 1, "disagree": 0, "too_close_to_tell": 2}, "mean_difference": -12.8, "mean_absolute_difference_as_percent_of_the_mean_size": null, "mean_absolute_difference_in_changes_between_members_as_percent_of_their_mean_size": null}, "ωB97M(2) against ωB97M-V": {"on_each_member's_sign": {"agree": 1, "disagree": 0, "too_close_to_tell": 2}, "on_each_pair's_order": {"agree": 2, "disagree": 0, "too_close_to_tell": 1}, "mean_difference": 3.5, "mean_absolute_difference_as_percent_of_the_mean_size": null, "mean_absolute_difference_in_changes_between_members_as_percent_of_their_mean_size": null}}}]}